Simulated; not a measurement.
{"formula": "MgCo4B4", "space_group": "P4_2/nmc", "property": "relaxed structure and formation energy", "method": {"name": "r²SCAN", "program": "dft", "known_error": "On alloys and other crystals with few anions or none in our tests, it missed measured formation enthalpies by 0.05 eV per atom and volumes by 1.5% on average. Its competing phases and elements may have used any of our builds. Put on one zero, their energies agreed within 0.13 meV per atom in nine of ten, but about one magnetic run in fifty ended in another state."}, "notes": ["A learned potential took the relaxation's first steps, and DFT finished it. No distortion of lower symmetry was looked for, except any that an order of spins or orbitals brings, so the crystal may be unstable against one.", "The hull is built from a list of measured and predicted phases of these elements, in the same method. Most of those were relaxed by a learned potential and then loosely by DFT, which in a few left the potential's cell as it was.", "In our tests the cohesive energies of 22 transition metals missed by 0.4 eV per atom on average, and a compound carries its elements' errors in proportion.", "The states at the Fermi level are averaged over about 0.1 eV.", "The formation energy is relative to hcp Mg, ferromagnetic fcc Co (lower in r²SCAN than its usual form) and α-rhombohedral B.", "Our list of phases has no other structure of this formula, so none was compared.", "r²SCAN puts the magnetic metals Cr, Fe and Co too low in energy beside many of their compounds, so one that has been made can seem unstable, most of all where that element is among its competing phases. In our tests, the formation energies of CoSb, Co₂P, Zr₂Co, HfCo₂, FeGe, FeSi and Cr₃Si lay about 0.1 to 0.2 eV per atom above measured ones, but those of Pt's alloys with Cr or Fe (CrPt₃, FePt, FePt₃ and Fe₃Pt) lay about as far below."], "values": {"formation_energy_eV_per_atom": -0.214, "energy_above_hull_meV_per_atom": 48, "cohesive_energy_eV_per_atom": 5.26, "band_gap_eV": 0.0, "states_at_fermi_level_per_eV_per_atom": 0.35, "unenhanced_sommerfeld_coefficient_mJ_per_K2_per_mol_of_atoms": 0.83, "density_g_per_cm3": 6.23, "volume_Å3_per_atom": 8.98, "magnetic_order": "none", "list_of_orders": [{"order": "parallel spins", "energy_meV_per_magnetic_atom": -0.5}, {"order": "no moments", "energy_meV_per_magnetic_atom": 0}], "dimensions_of_bonding": 3, "is_polar": false, "nearest_neighbours_Å": {"B–B": 1.76, "Co–B": 1.99, "Mg–Co": 2.66}, "neighbours": {"Mg": "12 Co (4 at 2.66 and 8 at 2.93 Å) and 12 B (4 at 2.79 and 8 at 2.81 Å)", "Co": "5 B (2 at 1.99, 1 at 2.01 and 2 at 2.04 Å), 6 Co at 2.41 to 2.85 Å and 3 Mg (1 at 2.66 and 2 at 2.93 Å)", "B": "1 B at 1.76 Å, 5 Co (2 at 1.99, 1 at 2.01 and 2 at 2.04 Å) and 3 Mg (1 at 2.79 and 2 at 2.81 Å)"}, "lowest_mixture_of_other_formulas": [{"formula": "CoB", "space_group": "Pnma", "share_of_atoms": 0.667, "formation_energy_eV_per_atom": -0.287, "structure_is_from": "the Materials Project"}, {"formula": "MgCoB", "space_group": "P2_1/c", "share_of_atoms": 0.333, "formation_energy_eV_per_atom": -0.212, "structure_is_from": "our own calculations"}], "energy_above_that_mixture_meV_per_atom": 48}, "structure": {"origin_choice": 2, "cell": {"a": 4.931, "c": 6.65}, "sites": [["Mg", "2a", 0.75, 0.25, 0.75], ["Co", "8g", 0.25, 0.5054, 0.6069], ["B", "8g", 0.25, 0.0714, 0.9044]], "relaxed_in": "r²SCAN", "before_relaxation": {"source": "a calculated one from the Alexandria database", "space_group": "P4_2/nmc", "origin_choice": 2, "cell": {"a": 4.965, "c": 6.71}, "sites": [["Mg", "2a", 0.75, 0.25, 0.75], ["Co", "8g", 0.25, 0.5048, 0.6063], ["B", "8g", 0.25, 0.0724, 0.9033]]}}, "notes_on_the_results": {"notes": ["The relaxed crystal is itself among the listed phases, one from Alexandria.", "This is the lowest state found from seven collinear starts. The list's distances and energies, per Co, are from rougher runs with fewer k-points, on the structure relaxed from parallel spins. With the two compared states relaxed and with the full k-points, the lowest of them loses its moments."]}, "run_times": {"relaxation_and_ground_state": ["The learned potential PET-OMat, first guess at the structure, which DFT may not use (18 atoms): 8 s on 4 vCPUs (Intel Xeon).", "r²SCAN single point, 2 runs (18 atoms): 13 s (64 k-points, spin-polarised) and 14 s (500 k-points) on 4 vCPUs.", "r²SCAN relaxation (18 atoms, 256 k-points, 9 steps): 27 s on 4 vCPUs (Intel Xeon 6975P-C).", "r²SCAN single point, 6 runs (18 atoms, 256 k-points, light settings): from 12 s to 38 s (spin-polarised) on 4 vCPUs (AMD EPYC), summing to 2.7 min.", "r²SCAN single point, 5 runs (18 atoms, spin-polarised): from 14 s to 34 s (both of those: 256 k-points, light settings) on 16 vCPUs (AMD EPYC), summing to 99 s.", "r²SCAN single point with band energies (18 atoms, 256 k-points, bands at 149 k-points): 7 s on 16 vCPUs (AMD EPYC).", "Together these used 43 vCPU-minutes."]}}